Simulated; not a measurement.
{"material": "P2₁/m Ir₄Si₅(100) on Fm-3m Ni(110)", "family": "joints between two conductors", "design": {"substrate": "Ni", "film": "Ir4Si5", "fit": 1}, "method": "One abrupt interface between two stoichiometric slabs in vacuum, at 0 K, with the film strained to the substrate. Indices are on the axes of each space group's standard setting. Each crystal was relaxed beforehand in r²SCAN+rVV10 in VASP. The learned potential PET-MAD ranked its faces and endings, and with D3 chose the arrangement, and but for magnetic metals and some other magnets set the film's thinning and inner displacements and each slab's far face, which DFT holds as they are. r²SCAN+rVV10 in our DFT code (PAW, 480 eV, dipole correction) relaxed up to 6 Å on each side of the interface, and the same atoms of each slab alone, for up to three pairs of endings. The values are those of the pair with the highest work of separation less the cost of its two cuts, which is the potential's less what the bare slabs gain in DFT.", "check_against_measurements": {"summary": "The works were compared with published values for 30 pairs. The 6 pairs of solid elements, whose values rest on estimated surface energies, were 0.27 J/m² off (root mean square), but the 24 of a metal on a carbide, nitride or boride, mostly measured as liquid drops and then raised by 28% (the median by which the solid metals' calculated surface energies exceed their liquids' measured surface tensions), were 1.3 J/m² too high on average, and their differences hardly beat predicting none (1.15 against 1.26 J/m²). The work functions of 41 faces, nearly all of elements, were 0.31 eV off, and 0.11 eV too low on average. Works between other compounds, and the distance, are unchecked. About a fifth of the library was added after this comparison: most of its magnets, ordered alloys and semimetals, every crystal of over 24 atoms, and those with Pr, Nd or a noble gas.", "properties": {"work of separation": {"bar": "missed, with an error in a change of 1.18 J/m², against a bar of 0.45 and 1.44 for predicting no change", "least_change_taken_as_resolved": "1.45 J/m²"}, "contact potential": {"bar": "missed, with an error in a change of 0.41 eV, against a bar of 0.30 and 0.82 for predicting no change", "least_change_taken_as_resolved": "0.45 eV"}}}, "warnings": ["Nothing tests how far the two crystals would react in time, or whether this interface could be grown. Other faces, endings or oxygen contents can give very different values."], "substrate": {"formula": "Ni", "space_group": "Fm-3m", "lattice_lengths_A": [3.469, 3.469, 3.469], "face": "(110)", "cells_in_the_ending": 1, "outer_planes_before_relaxing": "Ni, Ni at 1.2 Å, Ni at 2.5 Å", "bare_work_function_eV": 4.33}, "film": {"formula": "Ir4Si5", "space_group": "P2_1/m", "lattice_lengths_A": [5.893, 3.611, 12.346], "face": "(100)", "cells_in_the_ending": 1, "outer_planes_before_relaxing": "Si, IrSi at 0.8 Å, Ir at 1.4 Å, Ir₂ at 1.9 Å", "on_the_relaxed_bare_face": "each element's outermost atom lies at a depth of 0.0 Å for Si and 0.5 Å for Ir", "note": "The lattice lengths are the unstrained crystal's, and the bare levels the strained film's.", "bare_work_function_eV": 4.82}, "fit": "1 cell of Ir₄Si₅(100) on 5 of Ni(110), with [010] along [001], in 42.5 Å² and 86 atoms; the film is strained by −0.7% and −4.0% in the plane and +2.5% along its normal", "values": {"work_of_separation_J_per_m2": 3.7, "shortest_distance_across_A": 2.19, "contact_potential_eV": 0.49}, "standard_errors": {}, "definitions": {"work_of_separation_J_per_m2": "The energy to part the interface into two relaxed slabs, with the film still strained.", "shortest_distance_across_A": "The shortest distance between an atom of the substrate and one of the film.", "contact_potential_eV": "The film's work function less the substrate's, on the bare faces that join."}, "search": ["the learned potential PET-MAD, with D3's dispersion, relaxed 32 placings, and has a work of separation of 4.10 J/m² for this one", "Ir₄Si₅ ends, before relaxing and in one cell of its face, in Si, IrSi at 0.8 Å, Ir at 1.4 Å, Ir₂ at 1.9 Å", "in the search, ferromagnetic Ni kept its bulk's structure throughout"], "other_endings": [], "bonding": "shortest distance across 2.19 Å (Si–Ni, the film's atom first); contacts within 1.17 times their covalent radii and 0.7 Å of both atoms' shortest: Si–Ni 16.5 per nm² at 2.19–2.43 Å, Ir–Ni 14.1 per nm² at 2.35–2.90 Å", "structure": {"cell_A": [[0.0, 3.469, 0.0], [-12.265, 0.0, 0.0], [0.0, 0.0, 38.4]], "symbols": "Ni Ni Ni Ni Ni Ni Ni Ni Ni Ni Ni Ni Ni Ni Ni Ni Ni Ni Ni Ni Ni Ni Ni Ni Ni Ni Ni Ni Ni Ni Ni Ni Ni Ni Ni Ni Ni Ni Ni Ni Ni Ni Ni Ni Ni Ni Ni Ni Ni Ni Si Ir Si Ir Ir Ir Si Si Si Si Si Si Ir Ir Ir Si Ir Si Si Ir Si Ir Ir Ir Si Si Si Si Si Si Ir Ir Ir Si Ir Si", "substrate_atoms": 50, "positions_from_the_learned_potential_A": [[-8.59, 1.73, 7.3], [-9.81, 0.0, 8.53], [-8.59, 1.73, 9.76], [-9.81, 3.47, 10.98], [-8.59, 1.73, 12.21], [-9.81, 0.0, 13.44], [-8.59, 1.73, 14.66], [-9.81, 0.0, 15.89], [-8.59, 1.73, 17.11], [-9.81, 0.0, 18.34], [-6.13, 1.73, 7.3], [-7.36, 0.0, 8.53], [-6.13, 1.73, 9.76], [-7.36, 3.47, 10.98], [-6.13, 1.73, 12.21], [-7.36, 0.0, 13.44], [-6.13, 1.73, 14.66], [-7.36, 0.0, 15.89], [-6.13, 1.73, 17.11], [-7.36, 0.0, 18.34], [-3.68, 1.73, 7.3], [-4.91, 0.0, 8.53], [-3.68, 1.73, 9.76], [-4.91, 3.47, 10.98], [-3.68, 1.73, 12.21], [-4.91, 0.0, 13.44], [-3.68, 1.73, 14.66], [-4.91, 0.0, 15.89], [-3.68, 1.73, 17.11], [-4.91, 0.0, 18.34], [-1.23, 1.73, 7.3], [-2.45, 0.0, 8.53], [-1.23, 1.73, 9.76], [-2.45, 3.47, 10.98], [-1.23, 1.73, 12.21], [-2.45, 0.0, 13.44], [-1.23, 1.73, 14.66], [-2.45, 0.0, 15.89], [-1.23, 1.73, 17.11], [-2.45, 0.0, 18.34], [-11.04, 1.73, 7.3], [0.0, 0.0, 8.53], [-11.04, 1.73, 9.76], [0.0, 3.47, 10.98], [-11.04, 1.73, 12.21], [0.0, 0.0, 13.44], [-11.04, 1.73, 14.66], [0.0, 0.0, 15.89], [-11.04, 1.73, 17.11], [0.0, 0.0, 18.34], [-11.41, 3.45, 31.1], [-9.8, 1.72, 30.57], [-5.88, 3.45, 30.49], [-0.37, 1.72, 29.71], [-4.33, 1.72, 29.49], [-7.14, 1.72, 29.58], [-8.85, 3.46, 29.21], [-10.69, 1.72, 28.47], [-2.23, 1.72, 28.3], [-0.31, 3.45, 28.08], [-3.99, 3.46, 28.05], [-5.88, 1.72, 27.52], [-7.59, 3.45, 27.14], [-10.38, 3.45, 27.03], [-2.17, 3.45, 26.51], [-8.7, 1.72, 25.93], [-5.02, 3.46, 25.97], [-12.26, 3.45, 25.51], [-3.49, 1.72, 25.18], [-10.76, 1.72, 24.59], [-7.08, 3.46, 24.71], [-1.32, 1.73, 24.09], [-5.41, 1.72, 23.73], [-8.22, 1.72, 23.51], [-9.93, 3.46, 22.99], [-11.79, 1.72, 22.47], [-3.23, 1.73, 22.63], [-1.29, 3.46, 22.33], [-5.06, 3.46, 22.31], [-6.97, 1.72, 21.53], [-8.73, 3.46, 20.89], [-11.52, 3.46, 20.97], [-3.16, 3.46, 20.96], [-10.0, 1.73, 19.71], [-6.08, 3.45, 20.32], [-3.74, 1.73, 19.31]], "relaxed_positions_A": [[-8.59, 1.73, 7.3], [-9.81, 0.0, 8.53], [-8.59, 1.73, 9.76], [-9.81, 3.47, 10.98], [-8.59, 1.73, 12.21], [-9.83, -0.0, 13.46], [-8.62, 1.73, 14.68], [-9.88, -0.0, 15.96], [-8.66, 1.73, 17.15], [-9.91, -0.01, 18.47], [-6.13, 1.73, 7.3], [-7.36, 0.0, 8.53], [-6.13, 1.73, 9.76], [-7.36, 3.47, 10.98], [-6.13, 1.73, 12.21], [-7.38, -0.0, 13.43], [-6.17, 1.73, 14.63], [-7.41, -0.0, 15.89], [-6.22, 1.73, 17.09], [-7.52, 0.0, 18.28], [-3.68, 1.73, 7.3], [-4.91, 0.0, 8.53], [-3.68, 1.73, 9.76], [-4.91, 3.47, 10.98], [-3.68, 1.73, 12.21], [-4.92, -0.0, 13.4], [-3.69, 1.74, 14.59], [-4.93, -0.0, 15.78], [-3.67, 1.73, 16.98], [-4.91, -0.0, 18.08], [-1.23, 1.73, 7.3], [-2.45, 0.0, 8.53], [-1.23, 1.73, 9.76], [-2.45, 3.47, 10.98], [-1.23, 1.73, 12.21], [-2.45, -0.0, 13.43], [-1.23, 1.73, 14.68], [-2.44, -0.0, 15.88], [-1.24, 1.73, 17.19], [-2.51, -0.0, 18.34], [-11.04, 1.73, 7.3], [0.0, 0.0, 8.53], [-11.04, 1.73, 9.76], [0.0, 3.47, 10.98], [-11.04, 1.73, 12.21], [-0.0, 0.0, 13.46], [-11.06, 1.73, 14.71], [-0.02, -0.0, 15.96], [-11.13, 1.73, 17.26], [-0.11, -0.0, 18.5], [-11.36, 3.46, 31.05], [-9.75, 1.73, 30.52], [-5.83, 3.46, 30.45], [-0.32, 1.72, 29.67], [-4.28, 1.73, 29.44], [-7.08, 1.72, 29.53], [-8.79, 3.46, 29.17], [-10.64, 1.72, 28.43], [-2.17, 1.72, 28.25], [-0.26, 3.46, 28.04], [-3.94, 3.46, 28.0], [-5.82, 1.72, 27.48], [-7.54, 3.46, 27.09], [-10.33, 3.46, 26.98], [-2.12, 3.46, 26.47], [-8.65, 1.72, 25.89], [-4.97, 3.46, 25.93], [-12.21, 3.46, 25.46], [-3.44, 1.73, 25.13], [-10.7, 1.72, 24.55], [-7.03, 3.46, 24.67], [-1.27, 1.73, 24.05], [-5.34, 1.73, 23.63], [-8.15, 1.72, 23.46], [-9.87, 3.46, 23.01], [-11.71, 1.73, 22.42], [-3.17, 1.73, 22.56], [-1.23, 3.46, 22.31], [-5.0, 3.46, 22.2], [-6.87, 1.72, 21.46], [-8.64, 3.46, 20.95], [-11.46, 3.46, 20.92], [-3.06, 3.46, 20.91], [-9.85, 1.73, 19.81], [-5.99, 3.46, 20.17], [-3.93, 1.73, 19.28]], "largest_force_eV_per_A": 0.045}, "run_times": ["structure search with the learned potential PET-MAD and D3 (86 atoms): 117 s on 16 vCPUs (Intel Xeon).", "r²SCAN+rVV10 relaxation of a slab in our DFT code, 3 runs (36 to 86 atoms): 95 to 3,187 s each on 16 vCPUs (Intel Xeon).", "r²SCAN+rVV10 single point of a slab in our DFT code (86 atoms): 1,203 s on 60 vCPUs (Intel Xeon).", "r²SCAN+rVV10 single point of a slab in our DFT code, 2 runs (36 to 50 atoms): 34 to 61 s each on 16 vCPUs (AMD EPYC, Intel Xeon)."]}